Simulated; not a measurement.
{"molecule": "HfCpBr3", "what": "How tribromo(cyclopentadienyl)hafnium ionises, takes up an electron and breaks into ions, in the gas", "formula": "C5H5Br3Hf", "ligands": {"Cp": "cyclopentadienyl"}, "about": "Each species is calculated as one molecule in vacuum, in its lowest form found. Molecules are chosen to fill series, and some have never been made.", "series": ["The ions of MCpBr3, in the gas", "The ions of HfBr3X, in the gas", "The ions of HfCpX3, in the gas", "The ions of HfCp₄₋ₙBrₙ, in the gas", "The ions of HfCpBrₙ, in the gas", "Ions by the loss of Cp from MCpBr3, in the gas", "Ions by the loss of X from HfBr3X, in the gas", "Ions by the loss of Cp from HfCpX3, in the gas", "Ions by the loss of Cp from HfCpBrₙ, in the gas", "Ions by the loss of Br from MCpBr3, in the gas", "Ions by the loss of Br from HfBr3X, in the gas", "Ions by the loss of X from HfCpX3, in the gas", "Ions by the loss of Br from HfCp₄₋ₙBrₙ, in the gas", "Ions by the loss of Br from HfCpBrₙ, in the gas"], "method": {"program": "PySCF 2.15.1, with density fitting. Our own code converges most of its orbitals, by direct minimisation, moves the atoms, and does some of its sums in a faster order.", "structures": "Relaxed in ωB97X-D3(BJ) and def2-TZVP (def2-SVP on C and H past 12 atoms), with core potentials beyond Kr, and with diffuse s and p functions for an anion. Differences of its forces gave the harmonic vibrations. Hirshfeld's charges and spins rest on spherical, spin-restricted Hartree–Fock atoms in their ground configurations, with fractional fillings.", "search": "A neutral's shapes, conformers and spins were searched with the learned potential OrbMol-v2, and then with DFT. Each ion was relaxed in its likely spins, first in def2-SVP, from the neutral's structure, from forms that the potential proposed and, with up to 8 atoms, from stretched and bent ones. It's the lowest form that any start reached, even if its bonds changed. Other isomers weren't searched for, and may lie lower.", "energies": "Differences of single points on those structures, with all electrons and scalar relativity (X2C), in x2c-TZVPPall with diffuse s, p and d functions (on H, x2c-TZVPall with a diffuse s). Each electronic state is the lowest found in ωB97X-D3(BJ), and the other methods start from it. Open shells are unrestricted, and so is a singlet where that was found to lower it. The main method is ωB97M-V, whose VV10 term is added after convergence, and B2GP-PLYP is a double hybrid. Each species has the spin that is lowest in ωB97M-V, unless all three other functionals put another lower. PBE0, and r²SCAN more so, tend to spread a hole or an extra electron too widely, which makes such ions too stable. An anion counts only if it holds its electron, in ωB97M-V and at its own structure, since the energy of one that doesn't depends on the basis.", "shared_terms": "Every method's value includes the same spin–orbit shift, from two-component X2C with Boettger's screening, in a split-valence basis, with 30% exact and 70% non-collinear Slater exchange, whose spin part is scaled where a transition metal's spin would otherwise change. In tests that scaling itself lowered a state by up to 0.14 eV (2% of an ionisation energy), and which states had it isn't recorded. The shift can also miss much of a degenerate level's lowering, which matters most in small radicals of heavy metals. Adiabatic values and thresholds are for 0 K, with the same unscaled zero-point energies. Vertical ones have none. An affinity is positive where the anion lies below the neutral.", "neutrals_whose_search_was_refined_in_PBE0-D3(BJ)_in_dft": ["HfCpBr3", "HfBr3", "Cp", "HfCpBr2"]}, "checks_against_measurements": ["On 24 measured vertical ionisation energies of transition metals' compounds (d⁰ and d¹⁰ halides and oxides, metallocenes and two carbonyls), ωB97M-V is off by a mean of 0.22 eV (2.3%), which passes the limit of 5% that was set beforehand, as do its trends. It had no case like this one, so this counts as unchecked.", "On 23 measured adiabatic ionisation energies of transition metals' compounds (small oxides, carbonyls, Cp compounds and three monofluorides), ωB97M-V is off by a mean of 0.22 eV (2.9%), which passes the limit of 5% that was set beforehand, as do its trends. It had no case like this one, so this counts as unchecked.", "On 36 measured adiabatic electron affinities of transition metals' compounds (mostly oxides and carbonyls, with only two halides), ωB97M-V is off by a mean of 0.20 eV (9.8%), which passes the limit of 12% that was set beforehand, as do its trends. It had no case like this one, so this counts as unchecked.", "On 14 measured vertical detachment energies (two thirds of them of metal halides' closed-shell anions), ωB97M-V is off by a mean of 0.13 eV (2.7%), but that is too few to judge. It gave no value for 1 more. Its mean signed error is -2.0%, and its largest is 0.22 eV. Its differences between related molecules are 17% off, and 5 of the 5 that are clearly not zero have the right sign. The other methods' mean errors are PBE0-D3(BJ) 11.1% on 14, r²SCAN-D4 15.0% on 14, B2GP-PLYP-D3(BJ) 5.4% on 14, CCSD(T) 1.2% on 14.", "On 16 measured thresholds of dissociative ionisation (of halomethanes, three hydrides and three carbonyls), ωB97M-V is off by a mean of 0.25 eV (2.1%), which passes the limit of 3% that was set beforehand, as do its trends. It had no case like this one, so this counts as unchecked.", "Vertical affinities and the other thresholds have no check of their own."], "check_of_the_search": "120 of these molecules, of up to 25 atoms, were drawn at random and calculated again from other starts, with twice the search. Of 63 main-group ones, 59 kept their ionisation energies and adiabatic affinity within 0.05 eV (about 0.5% of an ionisation energy), and in 1 a value changed by over 0.2 eV or only one search found the ion. Of 57 with a transition metal, 54 kept their ionisation energies and adiabatic affinity within 0.05 eV (about 0.5% of an ionisation energy), and in none a value changed by over 0.2 eV or only one search found the ion.", "check_in_a_second_code": "Psi4 1.11 repeated ωB97M-V's single points for 56 small molecules drawn at random, from its own first guess and with no search for the electronic state. Of 99 adiabatic ionisation energies and affinities, 88 agree within 0.02 eV (about 0.2% of an ionisation energy, or 1% of an affinity), and 9 differ by over 0.1 eV. In 8 of those Psi4's total energies are the higher, as they would be if it stopped in a higher state. The median difference is 0.3 meV. ", "doubts": ["Some of these results are doubtful; see the notes after them."], "ionisation": {"vertical_ionisation_energy": {"eV": {"ωB97M-V": 9.6, "PBE0-D3(BJ)": 9.23, "r²SCAN-D4": 9.03, "B2GP-PLYP-D3(BJ)": 9.49}, "agreement": "They agree on its sign, and span 0.57 eV (6% of ωB97M-V's).", "of_which_eV": {"spin–orbit": -0.05}}, "adiabatic_ionisation_energy": {"eV": {"ωB97M-V": 9.23, "PBE0-D3(BJ)": 9.02, "r²SCAN-D4": 8.88, "B2GP-PLYP-D3(BJ)": 9.18}, "agreement": "They agree on its sign, and span 0.35 eV (4% of ωB97M-V's).", "of_which_eV": {"zero-point": -0.05, "spin–orbit": -0.02}}, "the_ion's_relaxation_from_the_neutral's_structure_in_ωB97M-V_eV": -0.35, "the_orbital_that_is_emptied_in_ωB97M-V": {"percent_on": {"C 2p": 56, "Br 4p": 39}, "rms_radius_Å": 2.5, "without_that_electron_it_is_a": "doublet"}}, "attachment": {"vertical_electron_affinity": {"eV": {"ωB97M-V": 0.62, "PBE0-D3(BJ)": 0.6, "r²SCAN-D4": 0.58, "B2GP-PLYP-D3(BJ)": 0.45}, "agreement": "They agree on its sign, and span 0.17 eV (27% of ωB97M-V's).", "of_which_eV": {"spin–orbit": 0.06}}, "adiabatic_electron_affinity": {"eV": {"ωB97M-V": 0.99, "PBE0-D3(BJ)": 0.95, "r²SCAN-D4": 0.94, "B2GP-PLYP-D3(BJ)": 0.84}, "agreement": "They agree on its sign, and span 0.15 eV (15% of ωB97M-V's).", "of_which_eV": {"zero-point": 0.07, "spin–orbit": 0.01}}, "anion's_vertical_detachment_energy": {"eV": {"ωB97M-V": 1.34, "PBE0-D3(BJ)": 1.3, "r²SCAN-D4": 1.28, "B2GP-PLYP-D3(BJ)": 1.19}, "agreement": "They agree on its sign, and span 0.15 eV (11% of ωB97M-V's).", "of_which_eV": {"spin–orbit": 0.01}}, "the_ion's_relaxation_from_the_neutral's_structure_in_ωB97M-V_eV": -0.36, "the_extra_electron's_orbital_in_the_relaxed_anion_in_ωB97M-V": {"percent_on": {"Hf 5d": 52, "C 2p": 20, "Br 4p": 14, "beyond the free atoms' filled and partly filled shells": 12}, "rms_radius_Å": 2.0, "without_that_electron_it_is_a": "singlet"}}, "breaking": {"a_threshold_is": "The least energy that an electron has to bring, for two parts at rest in their lowest forms. An ion can appear later than that, since no barrier or rate of breaking is calculated, and attachment happens only at the molecule's resonances, which aren't calculated either. A negative threshold means that the step gives out energy. To break a bond into neutrals or an ion pair, an electron usually has to excite the molecule first, which can take several eV more than the energy given. Only the breaks that are listed were calculated, and another, such as one within a ligand or the loss of H2 or HX, may need less.", "breaks": [{"parts": [{"species": "HfBr3", "name": "hafnium tribromide", "spins": {"HfBr3": "doublet", "HfBr3⁺": "singlet", "HfBr3⁻": "singlet"}, "in_ωB97M-V_eV": {"adiabatic ionisation energy": 7.61, "adiabatic electron affinity": 1.38}}, {"species": "Cp", "name": "cyclopentadienyl radical", "spins": {"Cp": "doublet", "Cp⁺": "triplet", "Cp⁻": "singlet"}, "in_ωB97M-V_eV": {"adiabatic ionisation energy": 8.32, "adiabatic electron affinity": 1.78}}], "thresholds": [{"bond dissociation energy at 0 K": "HfCpBr3 → HfBr3 + Cp", "eV": {"ωB97M-V": 4.59, "PBE0-D3(BJ)": 4.49, "r²SCAN-D4": 4.33, "B2GP-PLYP-D3(BJ)": 4.75}, "agreement": "They agree on its sign, and span 0.42 eV (9% of ωB97M-V's).", "of_which_eV": {"zero-point": -0.2, "spin–orbit": 0.03}}, {"dissociative ionisation": "e⁻ + HfCpBr3 → HfBr3⁺ + Cp + 2 e⁻", "eV": {"ωB97M-V": 12.2, "PBE0-D3(BJ)": 12.03, "r²SCAN-D4": 11.9, "B2GP-PLYP-D3(BJ)": 12.26}, "agreement": "They agree on its sign, and span 0.36 eV (3% of ωB97M-V's).", "of_which_eV": {"zero-point": -0.19, "spin–orbit": 0.01}, "dissociation_energy_of_HfCpBr3⁺_into_these_in_ωB97M-V_eV": 2.97}, {"dissociative ionisation": "e⁻ + HfCpBr3 → HfBr3 + Cp⁺ + 2 e⁻", "eV": {"ωB97M-V": 12.91, "PBE0-D3(BJ)": 12.74, "r²SCAN-D4": 12.53, "B2GP-PLYP-D3(BJ)": 12.93}, "agreement": "They agree on its sign, and span 0.40 eV (3% of ωB97M-V's).", "of_which_eV": {"zero-point": -0.12, "spin–orbit": 0.03}, "dissociation_energy_of_HfCpBr3⁺_into_these_in_ωB97M-V_eV": 3.67}, {"dissociative attachment": "e⁻ + HfCpBr3 → HfBr3⁻ + Cp", "eV": {"ωB97M-V": 3.2, "PBE0-D3(BJ)": 3.26, "r²SCAN-D4": 3.12, "B2GP-PLYP-D3(BJ)": 3.39}, "agreement": "They agree on its sign, and span 0.27 eV (8% of ωB97M-V's).", "of_which_eV": {"zero-point": -0.21, "spin–orbit": 0.01}, "dissociation_energy_of_HfCpBr3⁻_into_these_in_ωB97M-V_eV": 4.19}, {"dissociative attachment": "e⁻ + HfCpBr3 → HfBr3 + Cp⁻", "eV": {"ωB97M-V": 2.8, "PBE0-D3(BJ)": 2.76, "r²SCAN-D4": 2.64, "B2GP-PLYP-D3(BJ)": 2.91}, "agreement": "They agree on its sign, and span 0.27 eV (10% of ωB97M-V's).", "of_which_eV": {"zero-point": -0.2, "spin–orbit": 0.03}, "dissociation_energy_of_HfCpBr3⁻_into_these_in_ωB97M-V_eV": 3.79}, {"ion pair": "e⁻ + HfCpBr3 → HfBr3⁺ + Cp⁻ + e⁻", "eV": {"ωB97M-V": 10.42, "PBE0-D3(BJ)": 10.3, "r²SCAN-D4": 10.21, "B2GP-PLYP-D3(BJ)": 10.42}, "agreement": "They agree on its sign, and span 0.21 eV (2% of ωB97M-V's).", "of_which_eV": {"zero-point": -0.19, "spin–orbit": 0.01}}]}, {"parts": [{"species": "HfCpBr2", "name": "dibromo(cyclopentadienyl)hafnium", "spins": {"HfCpBr2": "doublet", "HfCpBr2⁺": "singlet", "HfCpBr2⁻": "singlet"}, "in_ωB97M-V_eV": {"adiabatic ionisation energy": 6.69, "adiabatic electron affinity": 0.82}}, {"species": "Br", "name": "bromine atom", "spins": {"Br": "doublet", "Br⁺": "triplet", "Br⁻": "singlet"}, "in_ωB97M-V_eV": {"adiabatic ionisation energy": 11.71, "adiabatic electron affinity": 3.23}}], "thresholds": [{"bond dissociation energy at 0 K": "HfCpBr3 → HfCpBr2 + Br", "eV": {"ωB97M-V": 4.27, "PBE0-D3(BJ)": 4.32, "r²SCAN-D4": 4.35, "B2GP-PLYP-D3(BJ)": 4.47}, "agreement": "They agree on its sign, and span 0.20 eV (5% of ωB97M-V's).", "of_which_eV": {"zero-point": -0.05, "spin–orbit": -0.15}}, {"dissociative ionisation": "e⁻ + HfCpBr3 → HfCpBr2⁺ + Br + 2 e⁻", "eV": {"ωB97M-V": 10.95, "PBE0-D3(BJ)": 11.0, "r²SCAN-D4": 11.1, "B2GP-PLYP-D3(BJ)": 11.1}, "agreement": "They agree on its sign, and span 0.15 eV (1% of ωB97M-V's).", "of_which_eV": {"zero-point": -0.03, "spin–orbit": -0.16}, "dissociation_energy_of_HfCpBr3⁺_into_these_in_ωB97M-V_eV": 1.72}, {"dissociative ionisation": "e⁻ + HfCpBr3 → HfCpBr2 + Br⁺ + 2 e⁻", "eV": {"ωB97M-V": 15.98, "PBE0-D3(BJ)": 16.07, "r²SCAN-D4": 16.16, "B2GP-PLYP-D3(BJ)": 16.14}, "agreement": "They agree on its sign, and span 0.18 eV (1% of ωB97M-V's).", "of_which_eV": {"zero-point": -0.05, "spin–orbit": -0.2}, "dissociation_energy_of_HfCpBr3⁺_into_these_in_ωB97M-V_eV": 6.74}, {"dissociative attachment": "e⁻ + HfCpBr3 → HfCpBr2⁻ + Br", "eV": {"ωB97M-V": 3.44, "PBE0-D3(BJ)": 3.55, "r²SCAN-D4": 3.6, "B2GP-PLYP-D3(BJ)": 3.61}, "agreement": "They agree on its sign, and span 0.17 eV (5% of ωB97M-V's).", "of_which_eV": {"zero-point": -0.12, "spin–orbit": -0.18}, "dissociation_energy_of_HfCpBr3⁻_into_these_in_ωB97M-V_eV": 4.43}, {"dissociative attachment": "e⁻ + HfCpBr3 → HfCpBr2 + Br⁻", "eV": {"ωB97M-V": 1.04, "PBE0-D3(BJ)": 1.06, "r²SCAN-D4": 1.02, "B2GP-PLYP-D3(BJ)": 1.24}, "agreement": "They agree on its sign, and span 0.22 eV (21% of ωB97M-V's).", "of_which_eV": {"zero-point": -0.05, "spin–orbit": 0.0}, "dissociation_energy_of_HfCpBr3⁻_into_these_in_ωB97M-V_eV": 2.02}, {"ion pair": "e⁻ + HfCpBr3 → HfCpBr2⁺ + Br⁻ + e⁻", "eV": {"ωB97M-V": 7.72, "PBE0-D3(BJ)": 7.73, "r²SCAN-D4": 7.77, "B2GP-PLYP-D3(BJ)": 7.87}, "agreement": "They agree on its sign, and span 0.15 eV (2% of ωB97M-V's).", "of_which_eV": {"zero-point": -0.03, "spin–orbit": 0.0}}]}], "notes": ["In ωB97M-V the lowest dissociative ionisation here is e⁻ + HfCpBr3 → HfCpBr2⁺ + Br + 2 e⁻, at 10.95 eV. It's the lowest in the other methods too.", "In ωB97M-V the lowest dissociative attachment here is e⁻ + HfCpBr3 → HfCpBr2 + Br⁻, at 1.04 eV. It's the lowest in the other methods too."]}, "structures": [{"species": "HfCpBr3", "spin": "singlet", "in_ωB97X-D3(BJ)": {"parts": [{"part": "Hf", "count": 1, "Hirshfeld_charge_e": 0.49}, {"part": "Cp", "count": 1, "distances_Å": {"Hf–C": [2.467, 2.468, 2.476, 2.476, 2.478]}, "Hirshfeld_charge_e": 0.08}, {"part": "Br", "count": 3, "distances_Å": {"Hf–Br": 2.493}, "Hirshfeld_charge_e": -0.19}], "angles_degrees": {"Br–Hf–Br": [105], "Br–Hf–Cp": [113, 114]}, "zero_point_energy_eV": 2.399, "atoms_Å": "Hf 0.000 0.000 0.000; C -1.832 -0.035 -1.665; C -1.181 1.223 -1.789; C -1.406 1.952 -0.595; C -2.171 1.138 0.278; C -2.444 -0.087 -0.390; H -1.829 -0.831 -2.409; H -0.596 1.556 -2.647; H -1.024 2.947 -0.372; H -2.482 1.396 1.291; H -2.998 -0.929 0.024; Br 1.338 -1.305 -1.650; Br 1.587 1.693 0.909; Br -0.409 -1.564 1.897"}}, {"species": "HfCpBr3⁺", "spin": "doublet", "⟨S²⟩_in_ωB97M-V": 0.76, "starts_relaxed": {"by the learned potential": 24, "by DFT": 3}, "in_ωB97X-D3(BJ)": {"parts": [{"part": "Hf", "count": 1, "Hirshfeld_charge_e": 0.53, "Hirshfeld_spin": 0.03}, {"part": "Cp", "count": 1, "distances_Å": {"Hf–C": [2.541, 2.543, 2.555, 2.558, 2.608]}, "Hirshfeld_charge_e": 0.59, "Hirshfeld_spin": 0.7}, {"part": "Br", "count": 1, "distances_Å": {"Hf–Br": 2.461}, "Hirshfeld_charge_e": 0.02, "Hirshfeld_spin": 0.23}, {"part": "Br", "count": 2, "distances_Å": {"Hf–Br": 2.439}, "Hirshfeld_charge_e": -0.07, "Hirshfeld_spin": 0.02}], "angles_degrees": {"Br–Hf–Br": [108, 110], "Br–Hf–Cp": [100, 114]}, "zero_point_energy_eV": 2.348, "atoms_Å": "Hf 0.000 0.000 0.000; C -1.783 0.041 -1.903; C -1.176 1.349 -1.823; C -1.557 1.913 -0.611; C -2.365 0.926 0.123; C -2.463 -0.220 -0.655; H -1.819 -0.590 -2.792; H -0.575 1.821 -2.601; H -1.313 2.916 -0.257; H -2.814 1.085 1.105; H -2.998 -1.137 -0.402; Br 0.604 -1.754 -1.618; Br 1.813 1.621 0.193; Br -0.358 -0.974 2.207"}}, {"species": "HfCpBr3⁻", "spin": "doublet", "⟨S²⟩_in_ωB97M-V": 0.75, "starts_relaxed": {"by the learned potential": 24, "by DFT": 2}, "in_ωB97X-D3(BJ)": {"parts": [{"part": "Hf", "count": 1, "Hirshfeld_charge_e": 0.36, "Hirshfeld_spin": 0.58}, {"part": "Cp", "count": 1, "distances_Å": {"Hf–C": [2.339, 2.4, 2.401, 2.519, 2.521]}, "Hirshfeld_charge_e": -0.32, "Hirshfeld_spin": 0.27}, {"part": "Br", "count": 2, "distances_Å": {"Hf–Br": 2.612}, "Hirshfeld_charge_e": -0.36, "Hirshfeld_spin": 0.06}, {"part": "Br", "count": 1, "distances_Å": {"Hf–Br": 2.576}, "Hirshfeld_charge_e": -0.32, "Hirshfeld_spin": 0.03}], "angles_degrees": {"Br–Hf–Br": [95, 104], "Br–Hf–Cp": [112, 124]}, "zero_point_energy_eV": 2.332, "atoms_Å": "Hf 0.000 0.000 0.000; C -1.857 -0.205 -1.690; C -1.183 1.049 -1.805; C -1.405 1.776 -0.584; C -2.193 0.938 0.280; C -2.469 -0.271 -0.426; H -1.825 -1.010 -2.424; H -0.626 1.394 -2.676; H -1.067 2.789 -0.366; H -2.543 1.183 1.283; H -2.990 -1.137 -0.018; Br 1.320 -1.594 -1.593; Br 1.807 1.566 0.958; Br -0.365 -1.783 1.873"}}], "notes_on_the_results": {"doubts": ["The methods disagree on the spin of HfCpBr2⁻: the triplet is lower in PBE0-D3(BJ) and r²SCAN-D4, by up to 0.10 eV. The relaxed HfCpBr2⁻ is taken as the singlet in every method."]}, "run_times": ["ωB97X-D3(BJ) relaxations of a neutral species, with its vibrations, and its single points in four functionals and with spin–orbit coupling, and its ions at that structure, its Hartree–Fock orbitals and its dipole in small fields, in PySCF (14 atoms): 1,604 s on 16 vCPUs (Intel Xeon).", "search over the ions' shapes, conformers and spins, with the learned potential OrbMol-v2, 4 runs (4 to 14 atoms): 21 to 98 s each on 4 vCPUs (AMD EPYC).", "ωB97X-D3(BJ) relaxations of a cation, with its vibrations, and its single points in four functionals and with spin–orbit coupling, in PySCF (14 atoms): 2,305 s on 16 vCPUs (Intel Xeon).", "ωB97X-D3(BJ) relaxations of an anion, with its vibrations, and its single points in four functionals and with spin–orbit coupling, in PySCF (14 atoms): 5,182 s on 16 vCPUs (Intel Xeon).", "ωB97X-D3(BJ) relaxations of a neutral species, with its vibrations, and its single points in four functionals and with spin–orbit coupling, and its ions at that structure, its Hartree–Fock orbitals and its dipole in small fields, in PySCF, 2 runs (4 to 13 atoms): 739 to 2,232 s each on 8 vCPUs (AMD EPYC).", "ωB97X-D3(BJ) relaxations of a cation, with its vibrations, and its single points in four functionals and with spin–orbit coupling, in PySCF, 2 runs (4 to 13 atoms): 736 to 1,101 s each on 8 vCPUs (AMD EPYC).", "ωB97X-D3(BJ) relaxations of an anion, with its vibrations, and its single points in four functionals and with spin–orbit coupling, in PySCF, 2 runs (4 to 13 atoms): 1,691 to 2,389 s each on 8 vCPUs (AMD EPYC).", "ωB97X-D3(BJ) relaxations of a neutral species, with its vibrations, and its single points in four functionals and with spin–orbit coupling, and its ions at that structure, its Hartree–Fock orbitals and its dipole in small fields, in PySCF, 2 runs (1 to 10 atoms): 18 to 519 s each on 4 vCPUs (AMD EPYC).", "ωB97X-D3(BJ) relaxations of a cation, with its vibrations, and its single points in four functionals and with spin–orbit coupling, in PySCF, 2 runs (1 to 10 atoms): 17 to 537 s each on 4 vCPUs (AMD EPYC).", "ωB97X-D3(BJ) relaxations of an anion, with its vibrations, and its single points in four functionals and with spin–orbit coupling, in PySCF, 2 runs (1 to 10 atoms): 22 to 441 s each on 4 vCPUs (AMD EPYC)."]}